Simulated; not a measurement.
{"formula": "MgPdIn4", "space_group": "Cmcm", "property": "orbital make-up of the electronic states", "method": {"name": "r²SCAN, with Löwdin's projections of the states", "program": "our DFT code", "known_error": "In our tests on 61 crystals, our DFT code and VASP agreed within 0.05 eV on a centre and 1 point on a share nine times in ten, but another choice of orbitals often changes a share by 10 to 60% of itself, and typically moves a centre by 0.1 eV, or by 0.3 for an early metal's d and 0.7 for a metal's p."}, "notes": ["Our DFT code projects the states on free atoms' orbitals, made orthogonal by Löwdin's method, and our own script averages over energy, so counts and shares are approximate.", "A shell's centre is the mean energy of the middle 80% of its filled states, over all its element's atoms, and its marks are the means around their 10% and 90% points. Its count includes its share of the bonds, so a formally empty shell has one too.", "Energies are from the Fermi level, and states are counted down to −12 eV, or −17 for In 5s and In 5p. A shell may have gaps between its marks, so its centre is a mean and needn't be a level. Weight in a distant band can pull a mark far out, and the centre too.", "Densities of states are of both spins, and are converged to about 5%, except beside narrow peaks and in dips. Those at the Fermi level are averaged over about 0.1 eV, so beside a steep edge they take in its tail.", "The rest of the states lies in shells that aren't named, such as most elements' outer s, or in no orbital, as between the atoms. Most metals' empty p shells aren't projected on, so their neighbours' counts and shares take in part of that weight.", "These states are calculated without spin–orbit coupling, which would split In 5p."], "caution": "The crystal's structure or ground state is in some doubt; see the notes after the results.", "values": {"filled_shells": {"Pd 4d": {"electrons_per_atom": 9.4, "centre_eV": -3.59, "lower_mark_eV": -4.7, "upper_mark_eV": -2.4}, "In 5s": {"electrons_per_atom": 1.1, "centre_eV": -5.61, "lower_mark_eV": -8.8, "upper_mark_eV": -1.5}, "In 5p": {"electrons_per_atom": 2.2, "centre_eV": -3.36, "lower_mark_eV": -7.5, "upper_mark_eV": -0.6}}, "states_at_the_fermi_level_per_eV_per_atom": 0.25, "mean_states_per_eV_per_atom_in_ranges_from_the_fermi_level": {"−1.5 to 0 eV": 0.37, "−0.3 to 0 eV": 0.32, "0 to 0.3 eV": 0.26, "0 to 1.5 eV": 0.35}, "shares_at_the_fermi_level_percent": {"In 5p": 65, "In 5s": 18, "Pd 4d": 7, "the rest": 10}, "states_at_the_fermi_level_per_eV_per_atom_of_its_element": {"Pd 4d": 0.099, "In 5s": 0.07, "In 5p": 0.25}}, "structure": {"cell": {"a": 4.216, "b": 15.403, "c": 8.408}, "sites": [["Mg", "4c", 0, 0.3639, 0.25], ["Pd", "4c", 0, 0.7424, 0.25], ["In", "4a", 0, 0, 0], ["In", "4c", 0, 0.5611, 0.25], ["In", "8f", 0, 0.1851, 0.0532]], "relaxed_in": "r²SCAN", "starting_structure": "a guess, made by putting other elements into another crystal's structure, and relaxing or resizing it with learned potentials"}, "ground_state": {"method": "r²SCAN", "program": "our DFT code", "energy_above_hull_meV_per_atom": 34, "magnetic_order": "none"}, "notes_on_the_results": {"notes": ["Within 1.5 eV of the Fermi level the density of states, per eV and atom and averaged over about 0.1 eV, is highest (0.44) at +1.45 eV. Within 1.5 eV of the Fermi level it is lowest (0.25) at the Fermi level.", "The remaining notes are on the crystal's structure and ground state.", "The crystal lies 34 meV per atom above another structure of this formula, one from Alexandria in space group I4/mcm."]}, "run_times": {"this_property": ["Our DFT code, r²SCAN single point with density of states (12 atoms, 405 k-points, 2,048-point k-mesh for the density of states): 47 s on 16 vCPUs (AMD EPYC)."]}}